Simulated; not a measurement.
{"formula": "K3La2NdTe6", "space_group": "C2/m", "property": "effective masses", "method": {"name": "r²SCAN+rVV10 without spin–orbit coupling or phonons, as the bare bands' conductivity masses, averaged over each edge's carriers at 300 K", "program": "Our DFT code and BoltzTraP2 26.3.1", "known_error": "We have no test with 4f electrons in the core, and in our tests against HSE06 with spin–orbit coupling, r²SCAN's mean masses were 8% off for the electrons of 12 semiconductors and 13% off for the holes of nine, which were mostly too light."}, "notes": ["A carrier's mass is the harmonic mean over directions.", "The distance to the next band is the least at one k-point, among the states within 0.1 eV of the edge.", "Spin–orbit coupling on its heavy atoms can change the masses markedly.", "Real 4f levels, which are left out, can lie within the gap, and then take the place of a band edge.", "Spin–orbit coupling splits a degenerate valence top, and can make the holes' density-of-states mass lighter.", "Coordinates of k are in the reciprocal axes of the conventional cell.", "The remaining notes are on the crystal's structure and ground state.", "Nd is calculated as trivalent, with its 4f electrons held in the core, so their moment and levels are left out. Its PAW file is pslibrary's, regenerated with an added f projector that was set by agreement with VASP.", "The gap in r²SCAN+rVV10 is typically 20 to 30% too narrow, by our tests.", "With spin–orbit coupling a gap in r²SCAN+rVV10 is usually too narrow, so it needn't be nearer the real one than the gap without.", "The ground state's values with spin–orbit coupling are our DFT code's without it, plus the changes that VASP finds in r²SCAN, since our DFT code can't add it with our PAW files that hold 4f electrons in the core."], "caution": "The crystal's structure or ground state is in some doubt; see the notes after the results.", "values": {"electron_mass_mₑ": 0.55, "electron_masses_by_direction_mₑ": {"along b": 0.5, "along a": 0.5, "normal to the ab plane": 0.68}, "electron_density_of_states_mass_mₑ": 1.4, "effective_density_of_conduction_states_at_300_K_per_cm3": 4.1e+19, "conduction_bottom_at": "zone-boundary point k = (0, 1, 0)", "distance_to_the_next_conduction_band_eV": 0.23, "hole_mass_mₑ": 0.72, "hole_masses_by_direction_mₑ": {"along b": 0.54, "along a": 0.54, "normal to the ab plane": 2.3}, "hole_density_of_states_mass_mₑ": 1.3, "effective_density_of_valence_states_at_300_K_per_cm3": 3.6e+19, "valence_top_at": "Γ", "distance_to_the_next_valence_band_eV": 0.0}, "structure": {"cell": {"a": 8.056, "b": 13.954, "c": 8.521, "beta": 108.37}, "sites": [["K", "2a", 0, 0, 0], ["K", "4g", 0, 0.3323, 0], ["La", "4h", 0, 0.1665, 0.5], ["Nd", "2d", 0, 0.5, 0.5], ["Te", "4i", 0.2441, 0, 0.7202], ["Te", "8j", 0.2379, 0.3353, 0.7198]], "relaxed_in": "r²SCAN+rVV10", "starting_structure": "a calculated one from the Alexandria database"}, "ground_state": {"method": "r²SCAN+rVV10", "program": "our DFT code", "energy_above_hull_meV_per_atom": 0, "magnetic_order_without_4f_moments": "none"}, "notes_on_the_results": {"notes": ["Two bands meet at the valence top, to within 5 meV.", "The remaining notes are on the crystal's structure and ground state.", "The ground state's band edges weren't searched for again with spin–orbit coupling, so its gap with that may be too wide."]}, "run_times": {"this_property": ["Our DFT code, r²SCAN+rVV10 single point with band energies, 6 runs (12 atoms, 3×3×3 k-mesh): from 11 s (bands at 39 k-points) to 26 s (bands at 320 k-points) on 16 vCPUs, summing to 2.2 min.", "BoltzTraP2, band interpolation and Boltzmann transport (12 atoms, 6 bands, 724 irreducible k-points): 26 s on 4 vCPUs (Intel Xeon).", "Together these used 37 vCPU-minutes."]}}